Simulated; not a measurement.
{"formula": "SrGaSb", "space_group": "Pnma", "property": "electric field gradients and quadrupole couplings", "method": {"name": "r²SCAN+rVV10", "program": "dft", "known_error": "In our tests on 74 crystals, 83 quadrupole couplings of various elements lay typically 10% from the measured ones, and within 25% four times in five, though small ones can be far off."}, "notes": ["The gradients are for atoms at rest. Vzz is the tensor's principal value of largest size. A coupling is the size of eQVzz/h, for the isotope's tabulated quadrupole moment Q (Stone, IAEA, INDC(NDS)-0833, 2021).", "Spin–orbit coupling is left out, which can move the gradients at and beside Sb. In our tests it moved some heavy elements' by next to nothing, and Bi's in Bi₂Se₃ by over half."], "caution": "Some of these results are doubtful; see the notes after them.", "structure": {"cell": {"a": 8.164, "b": 4.831, "c": 9.177}, "sites": [["Sr", "4c", 0.1118, 0.25, 0.1738], ["Ga", "4c", 0.4934, 0.25, 0.9386], ["Sb", "4c", 0.1699, 0.25, 0.8211]], "relaxed_in": "r²SCAN+rVV10", "starting_structure": "a calculated one from the Alexandria database"}, "values": {"sites": {"Sr": {"Vzz_1e21_V_per_m2": 3.83, "asymmetry": 0.24, "isotope": "87Sr", "quadrupole_coupling_size_MHz": 28.3, "highest_NQR_line_MHz": 4.69}, "Ga": {"Vzz_1e21_V_per_m2": 5.58, "asymmetry": 0.58, "isotope": "69Ga", "quadrupole_coupling_size_MHz": 23.1, "highest_NQR_line_MHz": 12.2}, "Sb": {"Vzz_1e21_V_per_m2": 28.8, "asymmetry": 0.29, "Vzz_axis": "at 15° to its shortest bond (to Ga)", "isotope": "121Sb", "quadrupole_coupling_size_MHz": 378, "highest_NQR_line_MHz": 112}}}, "ground_state": {"method": "r²SCAN+rVV10", "program": "dft", "energy_above_hull_meV_per_atom": 55, "magnetic_order": "none"}, "notes_on_the_results": {"notes": ["By Löwdin's projections, Sb's p orbital along the axis of Vzz holds 1.02 electrons, and the two across it 1.37 each on average. These counts move charge from anions to cations, so they compare only between sites with like neighbours, and to about 0.03 electron. In our tests such counts followed large changes of a gradient, but not always those of about 10%.", "At Sr and Ga, a coarser mesh of k-points may change the gradient by up to a quarter, or by 0.04 × 10²¹ V/m² where it is small."]}, "run_times": {"this_property": ["r²SCAN+rVV10 single point with electric field gradients, 2 runs (12 atoms): 8 s (240 k-points) and 12 s (540 k-points) on 16 vCPUs (AMD EPYC).", "r²SCAN+rVV10 single point (12 atoms, 240 k-points): 18 s on 16 vCPUs (AMD EPYC).", "Together these used 10 vCPU-minutes."]}}